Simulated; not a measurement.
{"formula": "Na", "space_group": "Im-3m", "property": "a first look at the mean thermal expansion and, from orthorhombic up, each axis's", "method": {"name": "quasi-harmonic phonons in a learned potential, starting from the crystal as relaxed in r²SCAN", "program": "the learned potential PET-MAD", "settings": {"potential": "PET-MAD"}, "run_in": "PET-MAD", "in_general": "The potential, not DFT, relaxes the crystal, whose phonons are calculated with it pulled and pushed. Grüneisen's relation gives the expansion, at the volume of 0 K. A potential's phonons can change erratically with strain. Which axis expands most is often wrong. The potential gives the forces and stresses. Our own scripts relax the crystal and take its compliance and force constants by finite differences, phonopy interpolates those, and the scripts sum over the modes."}, "caution": "Some of these results are doubtful; see the notes after them.", "structure": {"cell": {"a": 4.224}, "sites": [["Na", "2a", 0, 0, 0]], "relaxed_in": "r²SCAN", "starting_structure": "a measured one from the Crystallography Open Database"}, "values": {"mean_linear_thermal_expansion_at_300_K_by_a_learned_potential_in_10⁻⁶/K": null, "mean_linear_thermal_expansion_from_300_to_1000_K_by_a_learned_potential_in_10⁻⁶/K": null, "mean_Grüneisen_parameter_at_300_K_by_a_learned_potential": null, "thermal_pressure_coefficient_at_300_K_by_a_learned_potential_in_MPa/K": null, "Reuss_bulk_modulus_at_300_K_by_a_learned_potential_in_GPa": null, "heat_capacity_at_constant_pressure_at_300_K_by_a_learned_potential_in_J/(K·mol_of_atoms)": null, "thermal_expansion_along_a_at_300_K_by_a_learned_potential_in_10⁻⁶/K": null, "thermal_expansion_along_b_at_300_K_by_a_learned_potential_in_10⁻⁶/K": null, "thermal_expansion_along_c_at_300_K_by_a_learned_potential_in_10⁻⁶/K": null}, "notes_on_the_results": {"notes": ["Thermal expansion, quasi-harmonic to first order, in the learned potential PET-MAD, which learned r²SCAN. The potential itself relaxed the crystal, to 37.67 Å³ per atom, and every value here is for that structure, which DFT didn't relax. The expansion isn't settled, since some modes change so steeply with strain that the approximation fails by 300 K, as it does near a soft mode or in a very anharmonic crystal. Taken at face value it gives a mean linear coefficient of 139 × 10⁻⁶/K. The numbers that follow may be far off, and aren't counted as results. The phonons are on a dense mesh, with the crystal pulled and pushed a little. It leaves out electrons, spins, defects, melting and other changes of phase, and any anharmonicity beyond the modes' shift with strain.", "At 300 K the mean linear coefficient is 139 × 10⁻⁶/K. The mean coefficient is 124 at 100 K and 136 at 200 K. By 400 K its mean length has changed by over 1.7%, beyond which this first-order theory isn't trusted. At face value, and if the crystal stays solid, it gives an average of 140 from 300 to 1000 K, which isn't counted as a result. The modes and the stiffness are kept as at 0 K, so a real crystal's coefficient usually rises further when hot.", "At 300 K the coefficient is the mean Grüneisen parameter, 3.13, times the heat capacity, 1.06 J/(K cm³), over three times the bulk modulus, 7.9 GPa by Reuss's bound, all at the volume that zero-point motion gives at 0 K. The first two multiply to the thermal pressure coefficient, by which the pressure rises at fixed volume: 3.31 MPa/K.", "The lowest third of the modes, at 60 cm⁻¹ on average, have a Grüneisen parameter of 4.08, and add 60.9 × 10⁻⁶/K to the mean coefficient. For the middle third (93 cm⁻¹) those are 2.88 and 42.6, and for the highest (117 cm⁻¹) 2.42 and 35.5.", "Zero-point motion changes the static crystal's volume by +2.36%, and warming to 300 K by a further +10.88%. The bulk modulus, 9.6 GPa in the static crystal, changes far more steeply with that than a crystal's usually does. So the 0.9 GPa that it comes to when warm isn't counted as a result, and the coefficients, which are divided by it, are less sure. The heat capacity at 300 K is 24.5 J/(K·mol of atoms) at constant volume, and 34.1 at constant pressure."]}, "run_times": {"this_calculation": ["The learned potential PET-MAD, relaxation (1 atom): 12 s on 4 vCPUs (Intel Xeon).", "The learned potential PET-MAD, relaxation, and quasi-harmonic phonons in supercells (1-atom unit cell): 25 s on 4 vCPUs (Intel Xeon).", "Together these used 2.5 vCPU-minutes."]}}